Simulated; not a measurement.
{"formula": "ScInGa2", "space_group": "P4/mmm", "property": "surface energy and work function", "of": {"face": "(0 0 1)", "terminations": ["ScIn, with 2 Ga at 2.06 Å beneath it as cut", "2 Ga, with ScIn at 2.06 Å beneath it as cut"]}, "method": {"name": "r²SCAN on a slab", "program": "dft", "known_error": "In our r²SCAN tests, work functions were 0.2 eV too low on average and up to 0.7 (37 faces of 16 crystals), and five elements' mean surface energies within 21% of measurement; compounds' are untested."}, "notes": ["The surface stress is rough: in our test on one face of a metal, it went from 0.8 to 1.9 N/m with the mesh and the thickness.", "The cut breaks 21.8 In–Ga (2.97 Å) and 21.8 Sc–Ga (2.97 Å) bonds per nm², for the two new faces together.", "The slab's two sides differ, so its energy and stress are their means, and any pair of numbers is in the order of the terminations.", "The slab is bare and stoichiometric. A learned potential (PET-OMat) chose its cut and starting positions, from which r²SCAN relaxed it, with its middle held. A reconstruction may have been missed, and no other thickness was tried."], "structure": {"cell": {"a": 4.282, "c": 4.122}, "sites": [["Sc", "1a", 0, 0, 0], ["In", "1c", 0.5, 0.5, 0], ["Ga", "2e", 0, 0.5, 0.5]], "relaxed_in": "r²SCAN", "starting_structure": "a calculated one from the Alexandria database", "slab": {"atoms": 16, "thickness_A": 16.5, "surface_cell": {"a": 4.28, "b": 4.28, "gamma": 90.0}}}, "values": {"mean_surface_energy_J_per_m2": 1.05, "work_function_eV": [3.87, 4.59], "mean_tensile_surface_stress_averaged_over_directions_N_per_m": 2.2, "outer_atoms_move_out_from_slab_middle_A": [{"Sc": -0.17, "In": 0.18}, {"Ga": 0.12}]}, "ground_state": {"method": "r²SCAN", "program": "dft", "energy_above_hull_meV_per_atom": 38, "magnetic_order": "none"}, "run_times": {"this_property": ["The learned potential PET-OMat, first guess at the structure, which DFT may not use (4 atoms): 13 s on 4 vCPUs (AMD EPYC).", "The learned potential PET-OMat, screening and relaxations of candidate slabs, 3 runs (at most 112 atoms): from 29 s (1 face) to 2.1 min (13 faces) on 16 vCPUs (AMD EPYC), summing to 3.1 min.", "r²SCAN relaxation in a fixed cell, 4 runs (cell with vacuum): from 8 s (16 atoms, 81 k-points, 4 steps) to 51 s (32 atoms, 36 k-points, 5 steps) on 16 vCPUs, summing to 2.1 min.", "r²SCAN single point, 3 runs (cell with vacuum): from 14 s (16 atoms, 182 k-points) to 42 s (32 atoms, 81 k-points) on 16 vCPUs, summing to 74 s.", "r²SCAN single point, 5 runs: from 24 s (8 atoms, 1,296 k-points) to 69 s (16 atoms, 169 k-points, cell with vacuum) on 4 vCPUs (Intel Xeon), summing to 3.3 min.", "Together these used 1.9 vCPU-hours.", "These runs were for 4 cuts of its faces together."]}}